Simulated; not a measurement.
{"formula": "Ta2Ni", "space_group": "I4/mcm", "property": "orbital make-up of the electronic states", "method": {"name": "r²SCAN, with Löwdin's projections of the states", "program": "our DFT code", "known_error": "In our tests on 61 crystals, our DFT code and VASP agreed within 0.05 eV on a centre and 1 point on a share nine times in ten, but another choice of orbitals often changes a share by 10 to 60% of itself, and typically moves a centre by 0.1 eV, or by 0.3 for an early metal's d and 0.7 for a metal's p."}, "notes": ["Our DFT code projects the states on free atoms' orbitals, made orthogonal by Löwdin's method, and our own script averages over energy, so counts and shares are approximate.", "A shell's centre is the mean energy of the middle 80% of its filled states, over all its element's atoms, and its marks are the means around their 10% and 90% points. Its count includes its share of the bonds, so a formally empty shell has one too.", "Energies are from the Fermi level, and states are counted down to −12 eV, or −17 for Ta 5d. A shell may have gaps between its marks, so its centre is a mean and needn't be a level. Weight in a distant band can pull a mark far out, and the centre too.", "Densities of states are of both spins, and are converged to about 5%, except beside narrow peaks and in dips. Those at the Fermi level are averaged over about 0.1 eV, so beside a steep edge they take in its tail.", "The rest of the states lies in shells that aren't named, such as most elements' outer s, or in no orbital, as between the atoms. Most metals' empty p shells aren't projected on, so their neighbours' counts and shares take in part of that weight.", "These states are calculated without spin–orbit coupling, which would split Ta 5d."], "values": {"filled_shells": {"Ta 5d": {"electrons_per_atom": 4.1, "centre_eV": -2.23, "lower_mark_eV": -4.7, "upper_mark_eV": -0.4}, "Ni 3d": {"electrons_per_atom": 8.7, "centre_eV": -2.83, "lower_mark_eV": -4.2, "upper_mark_eV": -1.4}}, "states_at_the_fermi_level_per_eV_per_atom": 0.85, "mean_states_per_eV_per_atom_in_ranges_from_the_fermi_level": {"−1.5 to 0 eV": 1.07, "−0.3 to 0 eV": 0.97, "0 to 0.3 eV": 0.78, "0 to 1.5 eV": 0.78}, "shares_at_the_fermi_level_percent": {"Ta 5d": 66, "Ni 3d": 16, "the rest": 18}, "states_at_the_fermi_level_per_eV_per_atom_of_its_element": {"Ta 5d": 0.84, "Ni 3d": 0.41}}, "structure": {"cell": {"a": 6.19, "c": 4.84}, "sites": [["Ta", "8h", 0.1591, 0.6591, 0], ["Ni", "4a", 0, 0, 0.25]], "relaxed_in": "r²SCAN", "starting_structure": "a measured one from the Crystallography Open Database"}, "ground_state": {"method": "r²SCAN", "program": "our DFT code", "energy_above_hull_meV_per_atom": 0, "magnetic_order": "none"}, "notes_on_the_results": {"notes": ["Within 1.5 eV of the Fermi level the density of states, per eV and atom and averaged over about 0.1 eV, is highest (1.37) at −1.10 eV. Within 1.5 eV of the Fermi level it is lowest (0.55) at the upper end of that range."]}, "run_times": {"this_property": ["Our DFT code, r²SCAN single point with density of states (6 atoms, 9×9×9 k-mesh, 17×17×17 k-mesh for the density of states): 19 s on 16 vCPUs (Intel Xeon)."]}}